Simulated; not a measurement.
{"formula": "Ba3SrCo4O12", "space_group": "Pmm2", "property": "phonon spectrum", "method": {"name": "harmonic phonons by finite displacements in r²SCAN+U", "program": "Our DFT code for the forces and phonopy 4.13 for the interpolation, with our own scripts for the force constants and sums", "known_error": "In our tests of r²SCAN, 11 of 136 crystals with a measured structure had an imaginary mode, and in 7 crystals whose lowest mode was at 20i to 73i cm⁻¹, VASP's lay within 9 cm⁻¹ of it."}, "notes": ["The force constants are from frozen waves at 8 distinct wavevectors, on a superlattice that is at least 9 Å across.", "Its magnetic state has less symmetry than its space group, as has any distortion that comes with it, which can split modes, and where it makes two kinds of one named point, the softer is listed.", "The LO–TO splitting is from Born charges and ε∞ found by perturbation theory in our DFT code with PBEsol+U, on the crystal as relaxed in PBEsol+U, with a U of 3.32 eV on Co, so the longitudinal modes and the highest frequency are less sure than the rest.", "The optical frequencies at Γ are without the shift of the longitudinal modes.", "The zone's boundary is listed only where a wave doubles the cell.", "The dispersion's lines are in the reciprocal axes of the conventional cell, and run from Γ up to the wave that doubles the primitive cell. A point with * is interpolated, which is least sure for the lowest branches, and can make a real mode imaginary. At ζ = 0 the longitudinal modes have their shift for that direction. On a superlattice under 10 Å across, a low mode with * can be off by half or more, as one was in our test of HfVGe. The moments make some equivalent directions unlike. Each line is only one of those, and its indices don't say which.", "A negative frequency is an imaginary one.", "Wavevectors q are in the reciprocal axes of the conventional cell.", "The remaining notes are on the crystal's structure and ground state.", "In our tests on oxides, the gap in r²SCAN with a U missed measured ones by 0.5 eV on average, and was about as often too wide as too narrow.", "r²SCAN+U can choose the wrong magnetic order, or give one to a crystal that really has none."], "caution": "Some of these results are doubtful; see the notes after them.", "structure": {"cell": {"a": 4.749, "b": 5.611, "c": 9.705}, "sites": [["Ba", "1a", 0, 0, 0], ["Ba", "1b", 0, 0.5, 0.4976], ["Ba", "1c", 0.5, 0, 0.6665], ["Sr", "1d", 0.5, 0.5, 0.1645], ["Co", "2e", 0.2498, 0, 0.329], ["Co", "2f", 0.2498, 0.5, 0.8365], ["O", "1a", 0, 0, 0.4804], ["O", "1b", 0, 0.5, 0.9872], ["O", "1c", 0.5, 0, 0.1788], ["O", "1d", 0.5, 0.5, 0.6859], ["O", "2g", 0, 0.2236, 0.2552], ["O", "2g", 0, 0.2785, 0.7605], ["O", "2h", 0.5, 0.2249, 0.4013], ["O", "2h", 0.5, 0.28, 0.9133]], "relaxed_in": "r²SCAN+U (U = 2.3 eV on Co)", "starting_structure": "a calculated one from the Materials Project"}, "values": {"has_imaginary_modes": true, "most_imaginary_frequency_cm-1": -198, "most_imaginary_at": "Γ", "highest_frequency_cm-1": 688, "optical_frequencies_at_gamma_cm-1": [-198, -182, -35, -20, 51, 63, 78, 78, 90, 100, 109, 120, 130, 142, 148, 156, 160, 168, 193, 266, 270, 302, 309, 311, 315, 325, 336, 348, 354, 357, 389, 417, 420, 421, 424, 427, 428, 450, 450, 454, 459, 461, 469, 479, 485, 530, 538, 541, 558, 600, 617, 632, 633, 649, 653, 659, 667], "highest_longitudinal_frequency_at_gamma_cm-1": 678, "frequencies_at_zone_boundary_cm-1": {"q = (0, 0, 1/2)": [-198, -182, -34, -22, 21, 43, 44, 50, 71, 72, 88, 89, 99, 109, 111, 118, 130, 148, 164, 185, 201, 207, 267, 269, 302, 310, 310, 321, 324, 330, 348, 353, 370, 376, 417, 420, 423, 425, 426, 428, 450, 454, 456, 459, 461, 463, 479, 486, 539, 541, 542, 543, 631, 633, 634, 638, 654, 655, 664, 668], "q = (0, 1/2, 0)": [-190, -173, -35, -24, 39, 54, 60, 66, 75, 79, 98, 100, 105, 106, 133, 140, 145, 151, 176, 182, 182, 203, 268, 269, 312, 314, 332, 334, 339, 347, 349, 359, 363, 371, 419, 421, 425, 426, 434, 439, 455, 456, 456, 460, 470, 477, 490, 494, 531, 534, 537, 540, 607, 613, 629, 631, 651, 654, 683, 684], "q = (0, 1/2, 1/2)": [-188, -175, -36, -24, 41, 55, 59, 66, 79, 85, 87, 93, 99, 103, 142, 152, 155, 155, 161, 171, 183, 202, 268, 269, 312, 314, 332, 333, 336, 347, 349, 350, 373, 376, 417, 420, 425, 426, 436, 440, 455, 456, 456, 460, 472, 480, 490, 492, 537, 540, 543, 545, 602, 607, 619, 620, 651, 654, 687, 688], "q = (1/2, 1/2, 0)": [13, 56, 57, 58, 88, 90, 97, 102, 103, 111, 114, 115, 145, 161, 161, 166, 168, 172, 174, 180, 232, 235, 263, 280, 289, 289, 305, 307, 308, 310, 312, 326, 388, 399, 410, 411, 423, 429, 440, 443, 448, 450, 461, 462, 546, 547, 551, 553, 576, 580, 581, 581, 594, 597, 598, 600, 605, 611, 613, 618], "q = (1/2, 1/2, 1/2)": [14, 57, 57, 58, 89, 90, 94, 98, 103, 109, 116, 119, 141, 154, 163, 166, 168, 173, 180, 183, 233, 236, 263, 281, 288, 290, 305, 307, 307, 310, 312, 326, 388, 398, 409, 411, 421, 427, 438, 440, 450, 452, 464, 464, 545, 545, 550, 552, 578, 582, 584, 585, 593, 597, 598, 599, 603, 609, 613, 617], "q = (1/2, 0, 0)": [42, 59, 68, 70, 72, 76, 81, 85, 85, 97, 106, 113, 120, 140, 141, 154, 154, 171, 173, 186, 213, 223, 241, 266, 271, 280, 295, 305, 305, 309, 312, 316, 392, 403, 409, 409, 416, 418, 421, 424, 435, 448, 460, 475, 543, 550, 567, 569, 572, 573, 573, 580, 581, 586, 599, 602, 608, 615, 644, 645], "q = (1/2, 0, 1/2)": [42, 62, 64, 64, 73, 80, 81, 87, 101, 104, 105, 106, 110, 141, 145, 152, 162, 164, 175, 181, 217, 220, 241, 270, 271, 277, 293, 304, 307, 309, 312, 313, 393, 402, 409, 414, 414, 416, 421, 424, 444, 452, 460, 463, 550, 552, 555, 561, 570, 571, 573, 580, 588, 597, 597, 598, 623, 627, 629, 634]}, "dispersion_cm-1": {"(ζ, 0, 0)": {"ζ = 0": [-198, -182, -30, 0, 0, 0, 37, 60, 75, 78, 87, 90, 100, 109, 120, 130, 142, 148, 156, 160, 168, 193, 266, 270, 302, 309, 311, 315, 325, 336, 348, 354, 357, 389, 417, 420, 421, 427, 428, 434, 450, 450, 454, 461, 469, 479, 485, 530, 538, 540, 558, 577, 600, 617, 632, 633, 649, 653, 659, 667], "ζ = 1/4*": [-109, -87, -21, 37, 38, 57, 64, 77, 82, 92, 103, 105, 114, 130, 135, 142, 149, 152, 166, 181, 185, 203, 213, 223, 227, 240, 302, 322, 373, 379, 384, 385, 387, 391, 399, 403, 405, 408, 419, 422, 438, 445, 451, 463, 504, 513, 518, 531, 554, 564, 568, 587, 593, 611, 617, 619, 634, 637, 647, 653], "ζ = 1/2": [42, 59, 68, 70, 72, 76, 81, 85, 85, 97, 106, 113, 120, 140, 141, 154, 154, 171, 173, 186, 213, 223, 241, 266, 271, 280, 295, 305, 305, 309, 312, 316, 392, 403, 409, 409, 416, 418, 421, 424, 435, 448, 460, 475, 543, 550, 567, 569, 572, 573, 573, 580, 581, 586, 599, 602, 608, 615, 644, 645]}, "(0, ζ, 0)": {"ζ = 0": [-198, -182, -35, -20, 0, 0, 0, 51, 63, 78, 79, 90, 100, 113, 120, 138, 142, 156, 160, 168, 191, 210, 266, 270, 302, 309, 311, 315, 325, 336, 348, 353, 357, 389, 417, 420, 423, 423, 427, 428, 450, 450, 454, 459, 461, 469, 479, 485, 530, 538, 541, 558, 600, 617, 632, 649, 653, 659, 667, 678], "ζ = 1/4*": [-194, -178, -35, -21, 24, 42, 52, 61, 73, 78, 83, 101, 105, 109, 116, 140, 144, 159, 160, 170, 194, 206, 267, 270, 311, 312, 320, 322, 336, 343, 347, 352, 358, 381, 419, 423, 424, 427, 428, 431, 453, 455, 457, 461, 467, 470, 480, 490, 530, 538, 541, 543, 601, 615, 641, 648, 651, 656, 660, 685], "ζ = 1/2": [-190, -173, -35, -24, 39, 54, 60, 66, 75, 79, 98, 100, 105, 106, 133, 140, 145, 151, 176, 182, 182, 203, 268, 269, 312, 314, 332, 334, 339, 347, 349, 359, 363, 371, 419, 421, 425, 426, 434, 439, 455, 456, 456, 460, 470, 477, 490, 494, 531, 534, 537, 540, 607, 613, 629, 631, 651, 654, 683, 684]}, "(0, 0, ζ)": {"ζ = 0": [-198, -182, -35, -20, 0, 0, 0, 51, 63, 78, 78, 90, 100, 109, 123, 130, 148, 156, 159, 168, 193, 207, 266, 270, 302, 309, 311, 315, 325, 336, 348, 353, 357, 389, 417, 421, 421, 423, 427, 428, 450, 450, 454, 459, 461, 469, 479, 487, 530, 538, 541, 558, 617, 632, 633, 648, 650, 653, 659, 667], "ζ = 1/4*": [-198, -182, -35, -20, 14, 23, 47, 47, 66, 67, 76, 96, 103, 109, 121, 130, 130, 148, 160, 189, 190, 208, 267, 270, 302, 309, 311, 317, 325, 334, 348, 353, 362, 384, 417, 420, 422, 424, 426, 428, 450, 452, 454, 459, 461, 467, 479, 486, 534, 539, 541, 552, 623, 631, 633, 646, 652, 653, 661, 668], "ζ = 1/2": [-198, -182, -34, -22, 21, 43, 44, 50, 71, 72, 88, 89, 99, 109, 111, 118, 130, 148, 164, 185, 201, 207, 267, 269, 302, 310, 310, 321, 324, 330, 348, 353, 370, 376, 417, 420, 423, 425, 426, 428, 450, 454, 456, 459, 461, 463, 479, 486, 539, 541, 542, 543, 631, 633, 634, 638, 654, 655, 664, 668]}}, "density_of_states": {"bin_width_cm-1": 40, "percent_of_modes": [2, 8, 10, 7, 5, 4, 4, 4, 4, 7, 11, 7, 2, 7, 5, 7, 4, 0], "percent_imaginary": 2.3}, "mean_frequency_cm-1": null, "zero_point_energy_meV_per_atom": null, "vibrational_entropy_J_per_K_mol_atoms": null, "isochoric_heat_capacity_J_per_K_mol_atoms": null}, "ground_state": {"method": "r²SCAN+U", "program": "our DFT code", "energy_above_hull_meV_per_atom": 11, "magnetic_order": "antiferromagnetic", "kind_of_order_is_decided_in_this_method": false}, "notes_on_the_results": {"notes": ["There are imaginary modes at 4 of the 8 wavevectors that were calculated. The lowest calculated mode is 198i cm⁻¹ at Γ. It has 100% of its kinetic energy on O, and moves the atoms mostly along a. O moves furthest. So the crystal would distort at 0 K, unless zero-point motion prevents it. Heat can make such a structure stable, which harmonic phonons can't show.", "The sums over the modes don't count as values, since they need every mode to be real. With every imaginary mode, which is 2.3% of all, taken as a real one of the same size, the sums over the zone give a mean frequency of 334 cm⁻¹, a zero-point energy of 62.1 meV per atom, and at 298 K an entropy of 22.7 and a heat capacity of 19.5 J/(K·mol of atoms).", "The forces are those of its calculated antiferromagnetic order at 0 K.", "The remaining notes are on the crystal's structure and ground state.", "The magnetic order is undecided, since the lowest states are too close to rank with confidence.", "The gap depends on the order: in r²SCAN+U and on the same k-points, another state, with a net moment of 4.0 μB per formula unit, has a gap that is 0.10 eV narrower."]}, "run_times": {"this_property": ["Our DFT code, r²SCAN+U single point, 311 runs (spin-polarised): from 42 s (40 atoms, 64 k-points) to 18 min (80 atoms, 32 k-points) on 16 vCPUs, summing to 20 h.", "Our DFT code, PBEsol+U single point, 2 runs (40 atoms, 16 k-points, spin-polarised): 32 to 45 s each on 4 vCPUs (AMD EPYC).", "Our DFT code, PBEsol+U single point, 2 runs (40 atoms, spin-polarised): 69 s (84 k-points) and 78 s (96 k-points) on 16 vCPUs (AMD EPYC).", "Our DFT code, PBEsol+U search for the lowest filling of the orbitals (40 atoms, 6 k-points, spin-polarised, light settings): 18 min on 4 vCPUs (AMD EPYC).", "Our DFT code, PBEsol+U relaxation (40 atoms, 40 k-points, spin-polarised, 7 steps): 65 s on 16 vCPUs (AMD EPYC).", "Our DFT code, PBEsol+U single point with band energies, 2 runs (40 atoms, 84 k-points, spin-polarised): 91 s (bands at 29 k-points) and 2.8 min (bands at 95 k-points) on 16 vCPUs (AMD EPYC).", "Our DFT code, PBEsol+U DFPT permittivity and Born charges with their ground state (40 atoms, 84 k-points, 336-point k-mesh for the field's response in a reduced basis, spin-polarised): 29 min on 32 vCPUs (Intel Xeon).", "phonopy, phonon spectrum and thermal properties from given force constants (20 atoms): 6 s on 4 vCPUs (AMD EPYC).", "phonopy, phonon density of states from given force constants (20 atoms): 3 s on 4 vCPUs (AMD EPYC).", "phonopy, phonon dispersion from given force constants (20 atoms): 1 s on 4 vCPUs (AMD EPYC).", "Together these used 334 vCPU-hours."]}}